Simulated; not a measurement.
{"formula": "Ag3MgF6", "space_group": "P2_1/c", "property": "Bader charges", "method": {"name": "r²SCAN, with Bader's analysis of the density", "program": "our DFT code", "known_error": "In our tests on over 100 crystals, our DFT code's and VASP's mean charges of an element differed by 0.01 e in the median, and by about 0.3 e at most, in perchlorates, where our DFT code's match a calculation with all the electrons."}, "notes": ["Sites are numbered by element in the order of the structure's list, and are given only where an element's atoms differ by 0.05 e or more.", "A Bader charge is not an oxidation state: in a salt it's usually smaller, and in an alloy it also counts how the atoms share the space.", "Our own script averages the atoms' charges, and gives any maximum of the density on a bond between two like atoms of a non-metal or metalloid to those atoms.", "The remaining notes are on the crystal's structure and ground state.", "r²SCAN can choose the wrong magnetic order, or give one to a crystal that really has none."], "caution": "The crystal's structure or ground state is in some doubt; see the notes after the results.", "values": {"mean_charges_e": {"Ag": 0.95, "Mg": 1.79, "F": -0.77}, "charges_of_unlike_sites_e": {"Ag1": 1.22, "Ag2": 0.82, "F1": -0.81, "F2": -0.75, "F3": -0.76}, "mean_basin_volumes_Å3": {"Ag": 17.2, "Mg": 4.4, "F": 12.9}}, "structure": {"cell": {"a": 5.428, "b": 5.624, "c": 10.036, "beta": 119.5}, "sites": [["Ag", "2a", 0, 0, 0], ["Ag", "4e", 0.2674, 0.0531, 0.7569], ["Mg", "2d", 0.5, 0, 0.5], ["F", "4e", 0.1897, 0.0346, 0.2897], ["F", "4e", 0.2644, 0.697, 0.0611], ["F", "4e", 0.3717, 0.2076, 0.0625]], "relaxed_in": "r²SCAN", "starting_structure": "a calculated one from the Alexandria database"}, "ground_state": {"method": "r²SCAN", "program": "our DFT code", "energy_above_hull_meV_per_atom": 28, "magnetic_order": "ferromagnetic", "kind_of_order_is_decided_in_this_method": false}, "notes_on_the_results": {"notes": ["The remaining notes are on the crystal's structure and ground state.", "The magnetic order is undecided, since the lowest states are too close to rank with confidence.", "The gap depends on the order: in r²SCAN and on the same k-points, another state, with opposed spins and no net moment, has a gap that is 0.07 eV wider.", "Without a U, the gap in r²SCAN of a compound with moments on an open d shell can be several times too narrow."]}, "run_times": {"this_property": ["Our DFT code, r²SCAN single point with Bader charges (20 atoms, 160 k-points, spin-polarised): 40 s on 16 vCPUs (AMD EPYC)."]}}